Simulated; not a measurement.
{"step": "CoCp(CO)2* → CoCp(CO)* + CO*", "covered_by": "Cl*, 10 in the cell, or 6.4 a nm²", "abbreviations": {"Cp": "cyclopentadienyl, C5H5"}, "face": "CoSi(100)", "about": "Part of a network of reactions for the thermal atomic layer deposition of CoSi on itself. The slab was cut from the crystal at rev-vdW-DF2's lattice (a = 4.419 Å), and is 7.5 Å thick, with its lowest 50% of atoms held and Co and Si outermost. In rev-vdW-DF2 it had the lowest surface energy, by only 1 to 3%, of 29 endings of 6 low-index faces that aren't polar, each in its smallest cell, at chemical potentials midway between those of the film's equilibria with its two neighbouring solids. In rev-vdW-DF2's tests of this slab with Cl, CO and an adatom, a finer k-mesh than the energies' moved an energy of adsorption by up to 0.008 eV (0.5%), a wider cell (where the site was the same) by 0.005 eV (0.3%), and more held layers by 0.01 eV (0.7%), where the percentages are of those energies' mean size. The clean slab has no moment in rev-vdW-DF2, but r²SCAN+rVV10 has a magnetic state that is 20 meV an atom lower, which isn't used.", "method": "Plane-wave PAW DFT in our DFT code. rev-vdW-DF2 made the structures and vibrations, from starts that learned potentials proposed, and r²SCAN+rVV10, optB88-vdW and RPBE are single points on those structures. optB88-vdW is close kin to rev-vdW-DF2, so their agreement shows little. RPBE has no dispersion, so it binds large fragments too weakly, to the slab and to each other. A star marks what is adsorbed. Energies are electronic, with no zero-point energy unless they say so. PET-MAD ran with D3 dispersion. The slab is Co64Si64, with its lowest 64 atoms held, in a cell of 1.56 nm² by 25 Å, with a dipole correction. Its k-mesh is 2×2 shifted for structures and 2×2 shifted for energies, which are extrapolated from a Gaussian smearing of 0.2 eV. Each energy had a search for lower electronic states. rev-vdW-DF2's also tested for a magnet, and the other methods have spin only where it found one. In a bond or a structure the slab's atoms are marked (s) and the layer's (l), and z is from the slab's highest atom under the layer alone. Atoms count as bonded within 1.22 times the sum of their covalent radii plus 0.1 Å, and hollows of different stacking aren't told apart. Wavenumbers are with the slab held still, so by the reduced mass the stretch of a bond to one of its atoms is too low, by up to about half where that atom is much the lighter. The layer is held still too, so the stretch of a heavy atom's bond to one of its light atoms can be several times too low. The layer's copies are spectators, and whatever the equation names is added to them. Every structure has that same count, which stay whole on the slab but are arranged anew, and its energy is taken against the layer alone, as its own search arranged it, which needn't be the lowest way. What is added can squeeze the spectators into the rest of a small cell, which can cost more than on a wide face at this coverage. Only a metal atom that is added, bare or in a complex, may bond to spectators, and not if one of its ligands is their like. Any other bond to one counts as another species, and so as another step. Whether such a layer would form, or last at a process's temperature, isn't tested here. Each reactant and product is at its lowest found, in a cell of its own with the whole layer. But CoCp(CO)2* was sought by landing the free molecule, so a lower form may lie behind a barrier. A path may pass through such a form, and the values still count from the given one.", "the_layer_alone_in_rev-vdW-DF2": {"copies_by_their_bonds": {"Cl to 1 Co and 1 Si": 6, "Cl to 1 Co": 2, "Cl to 1 Si": 2}}, "search": "The learned potential PET-MAD began 18 scans and 40 guesses with the bonds half made, tried tops in 112 further arrangements of the spectators, and refined the lowest. DFT tried 3 of its lowest paths, and a lower one may exist. Moves between sites, of the spectators too, are taken to be faster than the step.", "known_errors": ["Against 15 barriers of small molecules on Ru, Rh, Ir and NiAl, derived from measurements (three are those of functionals that match molecular beams, one of them RPBE), the mean absolute error was 0.41 eV (46% of the mean size) in rev-vdW-DF2, 0.50 (55%) in r²SCAN+rVV10, 0.35 (39%) in optB88-vdW and 0.16 (18%) in RPBE. On average rev-vdW-DF2 put the 7 from the gas 0.56 eV (77%) too low, the 5 splittings on the surface 0.29 eV (31%) too low and the 3 recombinations 0.28 eV (22%) too high. In rev-vdW-DF2, 29 differences between them of over 0.2 eV (0.87 on average) were 58% off, and 86% had the right sign. So rev-vdW-DF2 missed our pass mark (0.2 eV and 25%, with differences under 50% off and 85% right in sign). RPBE met it. Trends between faces are barely tested. No measured case had a halogen, a precursor or a large ligand, or was on Mo or a silicide.", "In all 26 whole reactions that were checked against tabulated enthalpies (of metal halides, carbonyls and RuO₄), all four methods put the way from the gaseous precursor to the film too far uphill, by a mean 1.6 to 1.9 eV a molecule (47% to 57% of the mean size). Their spread doesn't show this error, and how it's shared among the steps is unknown.", "That check is of clean faces. Among spectators only two values were checked, water's binding among O on Ru and CO's barrier to burning among O on Rh (with 0.44 of a layer, against the measured 0.5), and the mean absolute error was 0.18 eV (20% of the mean size) in rev-vdW-DF2, 0.33 (37%) in r²SCAN+rVV10, 0.18 (21%) in optB88-vdW and 0.27 (30%) in RPBE. These are too few for a pass.", "A lower arrangement may exist. A fragment that is no step's reactant has seldom had such a start.", "Of 161 random states and tops on covered faces, a search twice as long from another seed found one lower by over 0.1 eV for 29 (18%), by 1.12 eV at most, and only a higher one for 25. It found one for 1 of the 2 that had none.", "In 14 random cases with no spin in the narrower cells, VASP's r²SCAN+rVV10 gave the saddles' heights over their two ends within 0.008 eV of this program's on average (1.0% of their mean size), and 0.04 eV at worst."], "outcome": "The top is a saddle that was converged on DFT's forces, with a negative curvature along its mode. DFT relaxations from its two sides gave the structures before and after it. Those could stop at 0.05 eV/Å, so either may be a shelf and no true minimum.", "top_above_the_reactants_eV": {"covered": {"rev-vdW-DF2": 0.98, "r²SCAN+rVV10": 0.93, "optB88-vdW": 1.12, "RPBE": 1.23, "range": "0.30 eV, 28% of their mean size (0.19 eV without RPBE)"}, "clean": {"rev-vdW-DF2": 0.24, "r²SCAN+rVV10": 0.32, "optB88-vdW": 0.36, "RPBE": 0.53}}, "top_above_the_free_molecule_eV": {"covered": {"rev-vdW-DF2": -0.36, "r²SCAN+rVV10": -0.63, "optB88-vdW": -0.38, "RPBE": 2.17, "range": "2.80 eV, 316% of their mean size (0.27 eV without RPBE)", "signs": "differ, but only by RPBE's"}, "clean": {"rev-vdW-DF2": -1.98, "r²SCAN+rVV10": -2.18, "optB88-vdW": -1.91, "RPBE": -0.26}}, "rise_of_the_top_from_the_clean_face_eV": {"rev-vdW-DF2": 1.62, "r²SCAN+rVV10": 1.54, "optB88-vdW": 1.53, "RPBE": 2.43, "range": "0.90 eV, 51% of their mean size (0.09 eV without RPBE)", "signs": "agree"}, "rates": {"about": "By transition-state theory, at kT/h over the highest in free energy of the top and the two sides, with no tunnelling, diffusion or count of equivalent paths. Where two fragments meet, a constant is per site, and is to be multiplied by both coverages. The adsorbate's atoms vibrate harmonically on a rigid slab, with imaginary modes and those under 50 cm⁻¹ raised to that, which understates the entropy of what is loosely bound. They leave out the layer's own vibrations and the entropy of its arrangements. The products apart have no energy here, so no rise to them is counted.", "°C": [200, 300, 400], "forward": {"rev-vdW-DF2_zero_point_change_to_the_top_eV": -0.03, "rev-vdW-DF2_prefactor_over_the_top_at_300_°C_per_s": "6.5e+12", "log10_rate_constant_per_s": {"rev-vdW-DF2": [2.6, 4.4, 5.7], "r²SCAN+rVV10": [3.2, 4.9, 6.1], "optB88-vdW": [1.2, 3.3, 4.7], "RPBE": [0.0, 2.3, 3.9], "range": [3.2, 2.6, 2.2], "range_without_RPBE": [2.0, 1.6, 1.4]}}, "from_the_gas": {"about": "Of an ideal gas that is trapped at every collision, and then either leaves or takes this step, on 15 sites a nm². It assumes a free way to where the path begins, which may be a ready hole in the layer, so the real chance may be orders of magnitude lower.", "collisions_per_site_and_s_at_10_Pa": [6000.0, 5500.0, 5000.0], "log10_chance_per_collision_if_the_way_in_is_free": {"rev-vdW-DF2": [-3.1, -3.6, -3.9], "r²SCAN+rVV10": [-0.4, -1.2, -1.8], "optB88-vdW": [-2.8, -3.4, -3.7], "RPBE": [-30.0, -25.8, -22.8], "range": [29.6, 24.6, 21.0], "range_without_RPBE": [2.7, 2.4, 2.1]}}}, "in_rev-vdW-DF2": {"apart": {"CoCp(CO)2*": "Co to 1 Co and 1 Si; C to 1 Co"}, "along_the_path": {"before": {"eV_against_the_top_on_the_structures_mesh": -0.24, "parting_Co1–C12_Å": 2.11, "bonded": "Co to 1 Co and 1 Si; C to 1 Co"}, "top": {"eV_against_the_top_on_the_structures_mesh": 0.0, "parting_Co1–C12_Å": 3.15, "bonded": "Co to 1 Co and 1 Si; C to 1 Co"}, "after": {"eV_against_the_top_on_the_structures_mesh": -0.67, "parting_Co1–C12_Å": 3.67, "bonded": "Co to 1 Si; C to 1 Co; Co to a spectator's Cl"}}, "at_the_top": {"bonds_to_the_slab_Å": {"Co1–Si(s)": [2.3], "Co1–Co(s)": [2.61], "C12–Co(s)": [1.75]}, "own_bonds_Å": {"Co1–C2": 2.11, "Co1–C4": 2.05, "C2–C4": 1.43, "Co1–C6": 2.07, "C4–C6": 1.44, "Co1–C8": 2.12, "C6–C8": 1.43, "Co1–C10": 2.12, "C2–C10": 1.42, "C8–C10": 1.44, "C12–O13": 1.16, "Co1–C14": 1.74, "C14–O15": 1.16}, "bader_charge_e": 0.01, "bader_charges_e": {"Co1": 0.43, "C2": -0.07, "C4": -0.08, "C6": -0.08, "C8": -0.13, "C10": -0.11, "C12": 0.9, "O13": -1.11, "C14": 0.88, "O15": -1.1}, "work_function_eV": {"the_layer_alone": 6.02, "with_it": 5.29}, "wavenumbers_cm-1": "15i 67 74 89 99 110 122 127 159 169 329 333 389 413 423 432 438 491 546 564 565 777 809 814 823 858 903 934 991 1003 1044 1052 1108 1245 1331 1337 1393 1416 1960 1986 3123 3139 3144 3158 3163", "to_the_nearest_spectators_Å": ["H11–Cl(l) 2.43", "H9–Cl(l) 2.54", "H7–Cl(l) 2.75"], "structure_Å": "Co1 0.00 0.00 1.86; C2 0.80 1.05 3.51; H3 0.48 2.04 3.82; C4 0.21 -0.19 3.89; H5 -0.62 -0.32 4.58; C6 0.91 -1.26 3.22; H7 0.69 -2.32 3.31; C8 1.94 -0.67 2.43; H9 2.75 -1.20 1.93; C10 1.84 0.76 2.60; H11 2.51 1.48 2.14; C12 -1.78 2.57 1.50; O13 -1.80 2.84 2.63; C14 -1.70 -0.22 2.14; O15 -2.79 -0.29 2.53; Si(s) -0.91 0.03 -0.25; Co(s) 1.24 -0.90 -0.25; Co(s) -1.83 2.22 -0.21; Cl(l) 4.73 2.43 1.92; Cl(l) 4.17 -3.29 1.79; Cl(l) 1.08 -4.11 1.27"}}, "notes": ["In RPBE the reactant lies above the free molecule at this structure, so barriers and rates from that state mean little there."], "doubts": ["The barrier to getting through the layer from the gas has no estimate here, and may be what limits this step.", "Some of these results are doubtful; see the notes after them."], "notes_on_the_results": {"doubts": ["CoCp(CO)2*, with the layer, moves an atom of the slab by about 1.14 Å, so it doesn't simply lie on the face as that was cut.", "CoCp(CO)2* has a moment, but r²SCAN+rVV10 would make the whole slab a magnet. So that method ran without spin, and its energy includes rev-vdW-DF2's change with spin, of -0.01 eV."]}, "run_times": ["a search for a fragment's layers with the learned potential PET-MAD (152 atoms): 6,152 s on 16 vCPUs (AMD EPYC).", "anneals by molecular dynamics, and relaxations with a learned potential, and not DFT (138 atoms): 116 s on one shared H100.", "relaxations with a learned potential, and not DFT (138 atoms): 2 s on one shared H100.", "rev-vdW-DF2 relaxation of a slab in our DFT code, 4 runs (138 atoms): 131 to 196 s each on 16 vCPUs (AMD EPYC).", "rev-vdW-DF2 single point on a slab in our DFT code, with a search for lower electronic states, 3 runs (138 to 153 atoms): 52 to 3,144 s each on 16 vCPUs (AMD EPYC, Intel Xeon).", "a search for a fragment's poses with the learned potential PET-MAD (143 atoms): 3,022 s on 16 vCPUs (AMD EPYC).", "a search for a step's saddles with the learned potential PET-MAD, 2 runs (143 to 153 atoms): 3,323 to 3,346 s each on 16 vCPUs (AMD EPYC).", "a search for a fragment's poses among spectators with the learned potential PET-MAD (153 atoms): 2,489 s on 16 vCPUs (Intel Xeon).", "rev-vdW-DF2 search for a saddle and its ends in our DFT code, with the learned potential PET-MAD choosing the steps (153 atoms): 2,147 s on 16 vCPUs (AMD EPYC).", "r²SCAN+rVV10 single point on a slab in our DFT code, with a search for lower electronic states, 2 runs (138 to 153 atoms): 284 to 359 s each on 16 vCPUs (AMD EPYC, Intel Xeon).", "optB88-vdW single point on a slab in our DFT code, with a search for lower electronic states, 2 runs (138 to 153 atoms): 60 to 83 s each on 16 vCPUs (AMD EPYC).", "RPBE single point on a slab in our DFT code, with a search for lower electronic states, 2 runs (138 to 153 atoms): 58 to 59 s each on 16 vCPUs (AMD EPYC, Intel Xeon).", "rev-vdW-DF2 force constants of an adsorbate by finite differences in our DFT code, 3 runs (153 atoms): 878 to 1,313 s each on 16 vCPUs (AMD EPYC)."]}